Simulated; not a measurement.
{"formula": "Y2Pd5Si2", "space_group": "P4/mmm", "property": "surface energy and work function", "of": {"face": "(1 0 1)", "terminations": ["half a plane of YPd, with Pd at 0.87 Å beneath it as cut", "half a plane of YPd, with Pd at 0.87 Å beneath it as cut"]}, "method": {"name": "r²SCAN on a slab", "program": "dft", "known_error": "In our r²SCAN tests, work functions were 0.2 eV too low on average and up to 0.7 (37 faces of 16 crystals), and five elements' mean surface energies within 21% of measurement; compounds' are untested."}, "notes": ["The surface stress is rough: in our test on one face of a metal, it went from 0.8 to 1.9 N/m with the mesh and the thickness.", "The cut leaves half of one plane on each side, and a face that ends in a whole plane can have very different values.", "The slab's two sides end in the same planes, but their atoms may lie differently, so its energy and stress are their means, and any pair of numbers has one for each.", "The slab is bare and stoichiometric. A learned potential (PET-OMat) chose its cut and starting positions, from which r²SCAN relaxed it, with its middle held. A reconstruction may have been missed, and no other thickness was tried."], "structure": {"cell": {"a": 4.137, "c": 8.971}, "sites": [["Y", "1a", 0, 0, 0], ["Y", "1b", 0, 0, 0.5], ["Pd", "1c", 0.5, 0.5, 0], ["Pd", "4i", 0, 0.5, 0.2311], ["Si", "2h", 0.5, 0.5, 0.3697]], "relaxed_in": "r²SCAN", "starting_structure": "a calculated one from the Alexandria database", "slab": {"atoms": 54, "thickness_A": 11.3, "surface_cell": {"a": 4.14, "b": 19.76, "gamma": 90.0}}}, "values": {"mean_surface_energy_J_per_m2": 1.77, "work_function_eV": [3.8, 3.81], "mean_tensile_surface_stress_averaged_over_directions_N_per_m": 0.8, "outer_atoms_move_out_from_slab_middle_A": [{"Pd": -0.23, "Y": -0.27}, {"Pd": -0.23, "Y": -0.28}]}, "ground_state": {"method": "r²SCAN", "program": "dft", "energy_above_hull_meV_per_atom": 0, "magnetic_order": "none"}, "notes_on_the_results": {"notes": ["The cut breaks 19.6 Pd–Pd (2.93 Å), 19.6 Y–Pd (2.93 to 3.18 Å), 9.8 Y–Si (3.15 Å) and 4.9 Pd–Si (2.41 Å) bonds per nm², for the two new faces together.", "Another cut of this face gives 1.76 J/m², as the mean of its two sides.", "Another cut of this face gives 1.76 J/m²."]}, "run_times": {"this_property": ["The learned potential PET-OMat, first guess at the structure, which DFT may not use (9 atoms): 9 s on 4 vCPUs (AMD EPYC).", "The learned potential PET-OMat, screening and relaxations of candidate slabs, 4 runs (at most 112 atoms): from 29 s (1 face) to 3.5 min (12 faces) on 16 vCPUs (AMD EPYC), summing to 5.9 min.", "r²SCAN relaxation in a fixed cell, 6 runs (cell with vacuum): from 15 s (18 atoms, 81 k-points, 4 steps) to 3.9 min (54 atoms, 18 k-points, 5 steps) on 16 vCPUs (Intel Xeon), summing to 9.6 min.", "r²SCAN single point, 12 runs: from 13 s (9 atoms, 1,512 k-points) to 3.0 min (54 atoms, 42 k-points, cell with vacuum) on 16 vCPUs, summing to 13 min.", "Together these used 7.7 vCPU-hours.", "These runs were for 6 cuts of its faces together."]}}